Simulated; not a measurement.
{"formula": "CuNiFeF6", "space_group": "P4_2nm", "property": "phonon spectrum", "method": {"name": "harmonic phonons by finite displacements in r²SCAN+U", "program": "The DFT code for the forces and phonopy 4.13 for the interpolation, with our own scripts for the force constants and sums", "known_error": "In our tests of r²SCAN on magnetic insulators, mostly with a U, the highest optical frequency at Γ, without any longitudinal shift, was typically 1% from the measured one and at worst 35% (17 crystals), and the entropy, which lacks the spins' part, up to 22% too low (4)."}, "notes": ["The force constants are from frozen waves at 6 distinct wavevectors, on a superlattice that is at least 9 Å across. The softest waves were calculated again with more k-points.", "On a superlattice under 10 Å across the displacements may be off by 5% or more, since it has few of the long waves on which they rest.", "The sums over the modes are given whether or not the crystal survives to each temperature, and leave out anharmonicity, thermal expansion and the spins' part.", "The forces are those of its calculated ferrimagnetic order at 0 K.", "An instability between the calculated wavevectors could be missed, as could a weak one to a uniform strain.", "The Debye temperature is that of a Debye spectrum with the same mean frequency, and can lie far from the usual one, which rests on the sound waves.", "The dispersion's lines are in the reciprocal axes of the conventional cell, and run from Γ up to the wave that doubles the primitive cell. A point with * is interpolated, which is least sure for the lowest branches, and can make a real mode imaginary. On a superlattice under 10 Å across, a low mode with * can be off by half or more, as one was in our test of HfVGe. Without the LO–TO splitting, its longitudinal modes may be too low at ζ = 0, and any interpolated point is less sure.", "The remaining notes are on the crystal's structure and ground state.", "r²SCAN+U can choose the wrong magnetic order, or give one to a crystal that really has none."], "caution": "Some of these results are doubtful; see the notes after them.", "values": {"has_imaginary_modes": false, "highest_frequency_cm-1": 526, "optical_frequencies_at_gamma_cm-1": [64, 72, 72, 98, 98, 120, 152, 152, 152, 160, 181, 181, 188, 188, 191, 197, 197, 206, 212, 212, 214, 229, 240, 250, 251, 251, 253, 269, 269, 304, 304, 307, 308, 318, 318, 328, 355, 359, 376, 380, 399, 412, 412, 425, 425, 438, 438, 440, 440, 511, 514], "frequencies_at_zone_boundary_cm-1": {"Z": [25, 25, 51, 51, 89, 89, 108, 108, 130, 130, 134, 134, 174, 174, 187, 187, 188, 188, 188, 188, 201, 201, 216, 216, 244, 244, 256, 256, 256, 256, 270, 270, 289, 289, 303, 303, 326, 326, 349, 349, 370, 370, 388, 388, 410, 410, 429, 429, 438, 438, 439, 439, 512, 512], "A": [70, 70, 76, 76, 102, 102, 103, 103, 147, 152, 157, 158, 158, 158, 160, 165, 166, 166, 170, 173, 182, 182, 210, 210, 242, 248, 248, 252, 280, 280, 297, 303, 303, 305, 313, 313, 329, 330, 342, 342, 351, 355, 403, 405, 410, 410, 427, 427, 437, 437, 452, 460, 498, 499], "M": [72, 72, 79, 79, 89, 89, 113, 113, 114, 114, 159, 159, 160, 160, 166, 166, 172, 172, 176, 176, 214, 214, 222, 222, 224, 224, 240, 240, 271, 271, 302, 302, 312, 312, 317, 317, 329, 329, 337, 337, 353, 353, 404, 404, 411, 411, 424, 424, 438, 438, 454, 454, 499, 499], "X": [88, 88, 108, 108, 114, 114, 128, 128, 133, 133, 140, 140, 172, 172, 177, 177, 184, 184, 198, 198, 203, 203, 213, 213, 217, 217, 245, 245, 254, 254, 274, 274, 306, 306, 315, 315, 326, 326, 333, 333, 347, 347, 352, 352, 389, 389, 415, 415, 465, 465, 487, 487, 518, 518], "R": [97, 97, 106, 106, 108, 108, 123, 123, 134, 134, 162, 162, 166, 166, 182, 182, 186, 186, 193, 193, 202, 202, 204, 204, 211, 211, 243, 243, 261, 261, 290, 290, 294, 294, 303, 303, 330, 330, 339, 339, 346, 346, 353, 353, 389, 389, 415, 415, 466, 466, 488, 488, 516, 516]}, "dispersion_cm-1": {"(ζ, 0, 0)": {"ζ = 0": [0, 0, 0, 64, 72, 72, 98, 98, 120, 152, 152, 152, 160, 181, 181, 188, 188, 191, 197, 197, 206, 212, 212, 214, 229, 240, 250, 251, 251, 253, 269, 269, 304, 304, 307, 308, 318, 318, 328, 355, 359, 376, 380, 399, 412, 412, 425, 425, 438, 438, 440, 440, 511, 514], "ζ = 1/4*": [41, 76, 84, 93, 97, 101, 103, 110, 116, 135, 148, 149, 160, 175, 178, 182, 188, 193, 197, 203, 209, 212, 216, 218, 219, 225, 230, 247, 255, 257, 274, 282, 299, 308, 312, 315, 320, 323, 330, 345, 347, 361, 363, 370, 393, 402, 418, 426, 451, 453, 467, 469, 516, 517], "ζ = 1/2": [88, 88, 108, 108, 114, 114, 128, 128, 133, 133, 140, 140, 172, 172, 177, 177, 184, 184, 198, 198, 203, 203, 213, 213, 217, 217, 245, 245, 254, 254, 274, 274, 306, 306, 315, 315, 326, 326, 333, 333, 347, 347, 352, 352, 389, 389, 415, 415, 465, 465, 487, 487, 518, 518]}, "(ζ, ζ, 0)": {"ζ = 0": [0, 0, 0, 64, 72, 72, 98, 98, 120, 152, 152, 152, 160, 181, 181, 188, 188, 191, 197, 197, 206, 212, 212, 214, 229, 240, 250, 251, 251, 253, 269, 269, 304, 304, 307, 308, 318, 318, 328, 355, 359, 376, 380, 399, 412, 412, 425, 425, 438, 438, 440, 440, 511, 514], "ζ = 1/4*": [54, 65, 80, 89, 108, 108, 114, 124, 126, 139, 148, 151, 156, 164, 175, 178, 184, 186, 190, 195, 195, 211, 211, 221, 222, 231, 234, 248, 252, 267, 267, 301, 306, 309, 311, 316, 321, 328, 329, 340, 348, 350, 363, 379, 395, 411, 425, 431, 440, 443, 471, 484, 493, 526], "ζ = 1/2": [72, 72, 79, 79, 89, 89, 113, 113, 114, 114, 159, 159, 160, 160, 166, 166, 172, 172, 176, 176, 214, 214, 222, 222, 224, 224, 240, 240, 271, 271, 302, 302, 312, 312, 317, 317, 329, 329, 337, 337, 353, 353, 404, 404, 411, 411, 424, 424, 438, 438, 454, 454, 499, 499]}, "(0, 0, ζ)": {"ζ = 0": [0, 0, 0, 64, 72, 72, 98, 98, 120, 152, 152, 152, 160, 181, 181, 188, 188, 191, 197, 197, 206, 212, 212, 214, 229, 240, 250, 251, 251, 253, 269, 269, 304, 304, 307, 308, 318, 318, 328, 355, 359, 376, 380, 399, 412, 412, 425, 425, 438, 438, 440, 440, 511, 514], "ζ = 1/4*": [15, 15, 55, 61, 61, 72, 109, 111, 111, 147, 147, 152, 166, 170, 177, 177, 186, 186, 202, 202, 204, 212, 212, 217, 232, 236, 249, 255, 255, 264, 268, 268, 296, 296, 303, 306, 323, 323, 336, 357, 360, 375, 382, 396, 411, 411, 427, 427, 438, 438, 439, 439, 511, 513], "ζ = 1/2": [25, 25, 51, 51, 89, 89, 108, 108, 130, 130, 134, 134, 174, 174, 187, 187, 188, 188, 188, 188, 201, 201, 216, 216, 244, 244, 256, 256, 256, 256, 270, 270, 289, 289, 303, 303, 326, 326, 349, 349, 370, 370, 388, 388, 410, 410, 429, 429, 438, 438, 439, 439, 512, 512]}}, "density_of_states": {"bin_width_cm-1": 40, "percent_of_modes": [0, 3, 11, 9, 15, 11, 8, 10, 12, 5, 7, 5, 4, 1]}, "mean_frequency_cm-1": 262, "mean_frequency_by_element_cm-1": {"Cu": 194, "Ni": 232, "Fe": 225, "F": 284}, "debye_temperature_of_the_mean_frequency_K": 502, "widest_gap_cm-1": 0, "zero_point_energy_meV_per_atom": 48.6, "vibrational_free_energy_meV_per_atom": {"50 K": 48, "100 K": 47, "200 K": 35, "298 K": 14, "600 K": -89, "1000 K": -284}, "vibrational_entropy_J_per_K_mol_atoms": {"50 K": 1.5, "100 K": 6.1, "200 K": 16.2, "298 K": 24.2, "600 K": 40.3, "1000 K": 52.7}, "isochoric_heat_capacity_J_per_K_mol_atoms": {"50 K": 3.6, "100 K": 10.4, "200 K": 18.4, "298 K": 21.5, "600 K": 24.0, "1000 K": 24.6}, "isochoric_specific_heat_at_298_K_J_per_g_K": 0.662, "mean_on_site_force_constant_N_per_m": {"Cu": 175, "Ni": 225, "Fe": 206, "F": 107}, "rms_displacement_along_one_axis_at_298_K_Å": {"Cu": 0.086, "Ni": 0.081, "Fe": 0.083, "F": 0.112}, "rms_displacement_along_one_axis_at_0_K_Å": {"Cu": 0.042, "Ni": 0.041, "Fe": 0.042, "F": 0.064}, "rms_displacement_by_axis_at_298_K_Å": {"Cu": {"c": 0.076, "perpendicular to c": 0.091}, "Ni": {"c": 0.076, "perpendicular to c": 0.083}, "Fe": {"c": 0.078, "perpendicular to c": 0.086}, "F": {"c": 0.103, "perpendicular to c": 0.116}}}, "structure": {"cell": {"a": 4.628, "c": 9.636}, "sites": [["Cu", "2a", 0, 0, 0], ["Ni", "2a", 0, 0, 0.3343], ["Fe", "2a", 0, 0, 0.6677], ["F", "4c", 0.2028, 0.2028, 0.497], ["F", "4c", 0.1978, 0.1978, 0.1735], ["F", "4c", 0.2007, 0.2007, 0.8323]], "relaxed_in": "r²SCAN+U (U = 2.4 eV on Ni and 2.5 eV on Fe)", "starting_structure": "a calculated one from the Alexandria database"}, "ground_state": {"method": "r²SCAN+U", "program": "dft", "energy_above_hull_meV_per_atom": 29, "magnetic_order": "ferrimagnetic"}, "notes_on_the_results": {"notes": ["With so small a gap the electrons are smeared by 0.15 eV, as a metal's are, which can put some of them across it.", "The band gap in r²SCAN+U is too small for Born charges, so the LO–TO splitting is left out near Γ, and the top of each band of modes may be too low. So may the highest frequency, and any gap between the bands may be too wide or not be real.", "The zone's boundary is listed only where a wave doubles the cell. The softest mode there has 44% of its kinetic energy on F, 21% on Ni, 20% on Fe and 15% on Cu, and moves the atoms mostly perpendicular to c. F moves furthest.", "The spectrum has no gap wider than 6 cm⁻¹.", "The remaining notes are on the crystal's structure and ground state.", "The crystal has moments on Cu, which has no U, and in our tests on such compounds so narrow a gap in r²SCAN+U was typically a seventh of HSE06's."]}, "run_times": {"this_property": ["r²SCAN+U single point, 84 runs (spin-polarised): from 44 s (18 atoms, 256 k-points) to 10 min (36 atoms, 256 k-points) on 16 vCPUs, summing to 5.9 h.", "phonopy, phonon spectrum and thermal properties from given force constants (18 atoms): 2 s on 4 vCPUs (Intel Xeon).", "phonopy, phonon density of states from given force constants (18 atoms): 2 s on 4 vCPUs (Intel Xeon).", "phonopy, phonon dispersion from given force constants (18 atoms): 2 s on 4 vCPUs (Intel Xeon).", "Together these used 95 vCPU-hours."]}}